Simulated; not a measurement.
{"formula": "SmMn6Sn6", "space_group": "P6/mmm", "property": "magnetic ground state among collinear orders", "method": {"name": "r²SCAN", "program": "our DFT code", "known_error": "On metals of V to Ni other than oxides and halides in our tests, it told rightly whether a magnet has a net moment or is an antiferromagnet in 82 of 96, made strong magnets' net moments 14% too large on average, and gave moments to 13 of 22 that have no magnetic order. Its competing phases and elements may have used one too. Put on one zero, their energies agreed within 0.13 meV per atom in nine of ten, but about one magnetic run in fifty ended in another state."}, "notes": ["The moments are spins alone, and a site's is that within a sphere whose radius is about 0.4 of its atom's shortest bond.", "A label such as Sn1 counts that element's sites, in the structure's order.", "The values with spin–orbit coupling rest on a further run, with no atom moved and the spins started along c. All the others leave it out. That run, and the one without it on the same k-points, are VASP's in r²SCAN, since our DFT code can't add it with our PAW files that hold 4f electrons in the core. VASP's hold them there too.", "Moments that are too large can reverse the polarisation's sign, as they do in iron.", "Sm is calculated as trivalent, with its 4f electrons held in the core, so their moment and levels are left out. Its PAW file is pslibrary's, regenerated with an added f projector that was set by agreement with VASP.", "In our tests r²SCAN made most magnetic metals' net moments too large, a few by over half. A weak moment can be several times too large, and even a large one may not be real.", "The ground state's values with spin–orbit coupling are our DFT code's without it, plus the changes that VASP finds in r²SCAN, since our DFT code can't add it with our PAW files that hold 4f electrons in the core.", "r²SCAN's large moments on Mn made several metals' volumes over 5% too large in our tests."], "caution": "Some of these results are doubtful; see the notes after them.", "structure": {"cell": {"a": 5.715, "c": 9.17}, "sites": [["Sm", "1a", 0, 0, 0], ["Mn", "6i", 0.5, 0, 0.2472], ["Sn", "2c", "1/3", "2/3", 0], ["Sn", "2d", "1/3", "2/3", 0.5], ["Sn", "2e", 0, 0, 0.3374]], "relaxed_in": "r²SCAN", "starting_structure": "a calculated one from the Materials Project"}, "values": {"magnetic_order_without_4f_moments": "ferromagnetic", "kind_of_order_is_decided_in_this_method": false, "net_moment_without_4f_moments_μB_per_formula_unit": 21.2, "magnetisation_without_4f_moments_T": 0.95, "site_moments_without_4f_moments_μB": {"Sm": -0.21, "Mn": 3.79, "Sn1": -0.13, "Sn2": -0.11, "Sn3": -0.14}, "spin_polarisation_at_fermi_level_percent_without_4f_moments": -25, "with_spin_orbit": {"sizes_of_spin_moments_without_4f_moments_μB": {"Sm": 0.23, "Mn": 3.77}, "net_spin_moment_without_4f_moments_μB_per_formula_unit": 20.96}, "without_it_on_the_same_k_points": {"sizes_of_spin_moments_without_4f_moments_μB": {"Sm": 0.23, "Mn": 3.77}, "net_spin_moment_without_4f_moments_μB_per_formula_unit": 20.94}, "list_of_orders": [{"order": "parallel spins", "energy_meV_per_magnetic_atom": 0}, {"order": "spins opposed in none of the Mn–Mn pairs at 2.86 Å, all at 4.53 Å and none at 4.64 Å", "energy_meV_per_magnetic_atom": 2.9}, {"order": "spins opposed in 1/3 of the Mn–Mn pairs at 2.86 Å, all at 4.53 Å and all at 4.64 Å", "energy_meV_per_magnetic_atom": 19.4}, {"order": "spins opposed in none of the Mn–Mn pairs at 2.86 Å, all at 4.53 Å and all at 4.64 Å", "energy_meV_per_magnetic_atom": 19.8}]}, "ground_state": {"method": "r²SCAN", "program": "our DFT code", "energy_above_hull_meV_per_atom": 7}, "notes_on_the_results": {"notes": ["By their coarse meshes of k-points, the list's energies can be several meV off.", "The polarisation is averaged over about 0.1 eV, and is negative since it favours the minority spin.", "The magnetic order is undecided, since the lowest states are too close to rank with confidence. One of them has opposed spins and no net moment, and the values are for another.", "This is the lowest state found from 14 collinear starts. The list's distances and energies, per Mn, are from rougher runs with fewer k-points, on the structure relaxed from parallel spins. With the two compared states relaxed and with the full k-points, the best other state lies 1.7 meV per Mn higher. The best other state turns over less often than the simplest orders do, as with two layers up and two down. Against parallel spins, one of the simplest lies at +13.1 meV per Mn with the full k-points, and any that had only a rougher run may lie lower. The list leaves out further states, from +21 up."]}}